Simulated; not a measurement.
{"formula": "Cu3(SeO3)2I2", "space_group": "C2/m", "property": "effective masses", "method": {"name": "r²SCAN+rVV10 without spin–orbit coupling or phonons, as the bare bands' conductivity masses, averaged over each edge's carriers at 300 K", "program": "The DFT code and BoltzTraP2 26.3.1", "known_error": "We have no test on magnets, whose masses depend strongly on the functional."}, "notes": ["The layers lie in the ab plane.", "A carrier's mass is the harmonic mean over directions.", "The distance to the next band is the least at one k-point, among the states within 0.1 eV of the edge.", "Spin–orbit coupling on its heavy atoms can change the masses markedly.", "The moments are held in their order, which a real crystal may have lost at 300 K. Another order, even of nearly the same energy, can halve or double a heavy mass.", "The remaining notes are on the crystal's structure and ground state.", "r²SCAN binds monovalent Cu in oxides too weakly against divalent Cu and the metal, by about 0.1 eV for each Cu atom in our test against measurement. So it makes Cu₂O unstable against CuO and Cu, though the real one is stable. r²SCAN binds monovalent Cu in halides too weakly against divalent Cu and the metal, by 0.3 to 0.5 eV for each Cu atom in our tests against measurement. So it makes the real CuCl, CuBr and CuI unstable, and halides with less Cu too stable.", "Without a U, the gap in r²SCAN+rVV10 of a compound with moments on an open d shell can be several times too narrow.", "With spin–orbit coupling a gap in r²SCAN+rVV10 is usually too narrow, so it needn't be nearer the real one than the gap without.", "r²SCAN+rVV10 can choose the wrong magnetic order, or give one to a crystal that really has none."], "caution": "Some of these results are doubtful; see the notes after them.", "structure": {"cell": {"a": 8.999, "b": 6.193, "c": 8.89, "beta": 103.23}, "sites": [["Cu", "2a", 0, 0, 0], ["Cu", "4i", 0.3912, 0, 0.1266], ["Se", "4i", 0.1869, 0, 0.7827], ["I", "4i", 0.2712, 0, 0.3611], ["O", "4i", 0.3658, 0, 0.8902], ["O", "8j", 0.0988, 0.1913, 0.8818]], "relaxed_in": "r²SCAN+rVV10", "starting_structure": "a calculated one, made by putting other elements into a structure from the Materials Project or the Crystallography Open Database and relaxing it with the learned potential PET-OMat"}, "values": {"electron_mass_mₑ": 1.3, "electron_masses_by_direction_mₑ": {"along b": 0.66, "at 3° from the normal to the ab plane": 2.1, "at 3° from a": 3.7}, "electron_mass_within_layers_mₑ": 1.1, "electron_density_of_states_mass_mₑ": 1.5, "effective_density_of_conduction_states_at_300_K_per_cm3": 4.6e+19, "distance_to_the_next_conduction_band_of_its_spin_eV": 0.03, "hole_mass_mₑ": 2.3, "hole_masses_by_direction_mₑ": {"along b": 1.5, "at 2° from a": 2.5, "at 2° from the normal to the ab plane": 4.1}, "hole_mass_within_layers_mₑ": 1.9, "hole_density_of_states_mass_mₑ": 2.6, "effective_density_of_valence_states_at_300_K_per_cm3": 1.1e+20, "distance_to_the_next_valence_band_of_its_spin_eV": 0.02}, "ground_state": {"method": "r²SCAN+rVV10", "program": "dft", "energy_above_hull_meV_per_atom": 13, "magnetic_order": "antiferromagnetic"}, "notes_on_the_results": {"notes": ["The gap of these bands, 0.60 eV, is well under HSE06's, 2.13, but HSE06 can overstate the gaps of such compounds, so either may be the nearer.", "The magnetic cell is twice as large as the crystal's primitive cell. That folds the bands, so the next band can be the same one, brought from another wavevector.", "The remaining notes are on the crystal's structure and ground state.", "The ground state's band edges weren't searched for again with spin–orbit coupling, so its gap with that may be too wide."]}, "run_times": {"this_property": ["r²SCAN+rVV10 single point with band energies, 5 runs (26 atoms, 96 k-points, spin-polarised): from 52 s (bands at 39 k-points) to 3.5 min (bands at 277 k-points) on 16 vCPUs (Intel Xeon), summing to 12 min.", "BoltzTraP2, band interpolation and Boltzmann transport (26 atoms, 16 bands, 530 irreducible k-points): 5 s on 4 vCPUs (AMD EPYC).", "Together these used 3.3 vCPU-hours."]}}